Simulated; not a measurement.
{"formula": "CoBe4Ga", "space_group": "F-43m", "property": "electric field gradients and quadrupole couplings", "method": {"name": "r²SCAN", "program": "dft", "known_error": "In our tests on 74 crystals, 83 quadrupole couplings of various elements lay typically 10% from the measured ones, and within 25% four times in five, though small ones can be far off."}, "notes": ["The gradients are for atoms at rest. Vzz is the tensor's principal value of largest size. A coupling is the size of eQVzz/h, for the isotope's tabulated quadrupole moment Q (Stone, IAEA, INDC(NDS)-0833, 2021).", "The remaining notes are on the crystal's structure and ground state.", "In an intermetallic compound, boride, carbide or silicide of a transition metal, the gap in r²SCAN can be too wide as well as too narrow."], "structure": {"cell": {"a": 5.946}, "sites": [["Co", "4a", 0, 0, 0], ["Be", "16e", 0.626, 0.626, 0.626], ["Ga", "4c", 0.25, 0.25, 0.25]], "relaxed_in": "r²SCAN", "starting_structure": "a calculated one from the Open Quantum Materials Database"}, "values": {"sites": {"Co": {"Vzz_1e21_V_per_m2": 0.0}, "Be": {"Vzz_1e21_V_per_m2": -0.24, "asymmetry": 0.0, "Vzz_axis": "along ⟨111⟩", "isotope": "9Be", "quadrupole_coupling_size_MHz": 0.302, "highest_NQR_line_MHz": 0.151}, "Ga": {"Vzz_1e21_V_per_m2": 0.0}}}, "ground_state": {"method": "r²SCAN", "program": "dft", "energy_above_hull_meV_per_atom": 0, "magnetic_order": "none"}, "notes_on_the_results": {"notes": ["Among the atoms of Be, Vzz lies along 4 different directions."]}, "run_times": {"this_property": ["r²SCAN single point with electric field gradients (6 atoms, 12×12×12 k-mesh): 5 s on 4 vCPUs (AMD EPYC)."]}}